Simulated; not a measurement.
{"formula": "MnPdPt2", "space_group": "P4/mmm", "property": "magnetocrystalline anisotropy and orbital moments", "method": {"name": "r²SCAN with spin–orbit coupling, in the projected form, by second variation, summed by tetrahedra", "program": "dft", "known_error": "On 20 ferromagnetic metals in our tests, given their measured structures and orders, it had the measured easy direction for 16 and the anisotropy constant within a factor of two for 10, but another order can reverse its sign. r²SCAN has no unique form for spins that can tilt. On 60 random magnets with small cells, in the DFT code but with smearing, older PAW data and coarser k-meshes, the spin–orbit part in its multicollinear form, which we trust less, differed from the projected form's by a median of 21%, and had the other sign for 6. In the projected form, second variation came within 10% of self-consistent runs for 56 of the 58 of those that had both."}, "notes": ["The anisotropy field is 2K/M, the magnetic hardness is √(K/μ₀M²), and the bound on the energy product is for a coercivity as large as that field.", "With so heavy an element, second variation can be a third off a self-consistent result.", "The anisotropy is for 0 K, and includes the dipolar energy. We haven't tested the orbital moments against measurements.", "The remaining notes are on the crystal's structure and ground state.", "r²SCAN can give a metal moments that are too large, or that the real one lacks, and can choose the wrong order."], "values": {"anisotropy_constant_MJ_per_m3": 2.91, "anisotropy_energy_meV_per_magnetic_atom": 1.1, "easy_axis": "c", "direction_is_clear_of_the_k_point_error": true, "anisotropy_field_T": 7.9, "magnetic_hardness_parameter": 2.05, "bound_on_the_energy_product_kJ_per_m3": 172, "spin_magnetisation_T": 0.93, "orbital_moments_μB": {"spins along c": {"Mn": 0.017, "Pd": 0.01, "Pt": 0.029}, "spins along a": {"Mn": 0.019, "Pd": 0.0, "Pt": 0.043}}}, "structure": {"cell": {"a": 3.899, "c": 3.918}, "sites": [["Mn", "1a", 0, 0, 0], ["Pd", "1c", 0.5, 0.5, 0], ["Pt", "2e", 0, 0.5, 0.5]], "relaxed_in": "r²SCAN", "starting_structure": "a calculated one from the Alexandria database"}, "ground_state": {"method": "r²SCAN", "program": "dft", "energy_above_hull_meV_per_atom": 0, "magnetic_order": "ferromagnetic"}, "notes_on_the_results": {"notes": ["Spin–orbit coupling is added to the collinear state by second variation. In r²SCAN the spin moments within atomic spheres are Mn 4.08, Pd 0.26, Pt 0.23 μB.", "The easy axis is c. Spins at right angles to it, along a, cost 1.08 meV per magnetic atom more, so K = 2.91 MJ/m³, to within about 0.15 from the k-points and how they are summed.", "In meV per magnetic atom, the energy along a less that along c is made of +1.14 from spin–orbit coupling in second variation with smearing, −0.05 from removing the smearing and +0.00 from the dipolar fields between the atoms (without a sample's shape). Half the change in each element's spin–orbit energy is Mn −0.31, Pd +0.06, Pt +1.21. That splits what two elements cause together equally between them, and would add up to the first part if second order were exact.", "Orbital moments are means over a site's atoms, projected on orthogonalised (Löwdin) atomic orbitals, in second variation, and positive where parallel to the atom's spin.", "The dipolar part is summed over the spin density of the run without spin–orbit coupling. It leaves out each atom's field on itself, taking an atom to be all the points that lie nearest to it.", "In its projected form, r²SCAN sees the spin density only along the direction that is being tested, so a tilt of the spins away from that direction has no exchange field.", "The finest k-mesh has 18,522 points. The directions' energies are summed on it by tetrahedra, which have no smearing but converge more slowly with the k-mesh. The density, the spin and orbital moments and the elements' shares have a Gaussian smearing of 0.1 eV. The PAW data and the cutoff, of 627 eV, are the defaults of the DFT code."]}, "run_times": {"this_property": ["r²SCAN single point (4 atoms, 686 k-points, spin-polarised): 19 s on 4 vCPUs (Intel Xeon).", "NumPy and SciPy, dipolar sum over the spin density: 2 s on 4 vCPUs (Intel Xeon).", "r²SCAN single point with force-theorem magnetic anisotropy, continued from the converged state, 2 runs (4 atoms, 686 k-points, spin-polarised): 3.2 min (5,488-point k-mesh for the non-self-consistent bands) and 7.5 min (18,522-point k-mesh for the non-self-consistent bands) on 4 vCPUs (Intel Xeon).", "Together these used 44 vCPU-minutes."]}}